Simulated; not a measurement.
{"formula": "BPS4", "space_group": "P222", "property": "effective masses", "method": {"name": "r²SCAN+rVV10 without spin–orbit coupling or phonons, as the bare bands' conductivity masses, averaged over each edge's carriers at 300 K", "program": "The DFT code and BoltzTraP2 26.3.1"}, "notes": ["A carrier's mass is the harmonic mean over directions.", "The distance to the next band is the least at one k-point, among the states within 0.1 eV of the edge.", "Coordinates of k are in the reciprocal axes of the conventional cell.", "The remaining notes are on the crystal's structure and ground state.", "The gap in r²SCAN+rVV10 is typically 20 to 30% too narrow, by our tests."], "caution": "Some of these results are doubtful; see the notes after them.", "values": {"electron_mass_mₑ": 3.0, "electron_masses_by_direction_mₑ": {"along b": 1.6, "along a": 4.1, "along c": 7.0}, "electron_density_of_states_mass_mₑ": 6.6, "effective_density_of_conduction_states_at_300_K_per_cm3": 4.2e+20, "conduction_bottom_at": "zone-boundary point k = (0.5, 0.5, 0)", "distance_to_the_next_conduction_band_eV": 0.03, "hole_mass_mₑ": 1.7, "hole_masses_by_direction_mₑ": {"along a": 1.3, "along b": 1.4, "along c": 4.4}, "hole_density_of_states_mass_mₑ": 2.1, "effective_density_of_valence_states_at_300_K_per_cm3": 7.4e+19, "valence_top_at": "zone-boundary point k = (0, 0.5, 0)", "distance_to_the_next_valence_band_eV": 0.55}, "structure": {"cell": {"a": 5.27, "b": 5.265, "c": 9.187}, "sites": [["B", "1a", 0, 0, 0], ["B", "1g", 0, 0.5, 0.5], ["P", "1b", 0.5, 0, 0], ["P", "1d", 0, 0, 0.5], ["S", "4u", 0.2042, 0.2667, 0.3871], ["S", "4u", 0.2351, 0.2033, 0.8863]], "relaxed_in": "r²SCAN+rVV10", "starting_structure": "a calculated one from the Open Quantum Materials Database"}, "ground_state": {"method": "r²SCAN+rVV10", "program": "dft", "energy_above_hull_meV_per_atom": 12, "magnetic_order": "none"}, "notes_on_the_results": {"notes": ["HSE06 puts the conduction bottom at zone-boundary point k = (0.5, 0.5, 0.5), so the electrons' masses may differ from these.", "The remaining notes are on the crystal's structure and ground state.", "The crystal lies 12 meV per atom above another structure of this formula, one from our own calculations in space group P2_1/c, whose strongest bonds, judged by their lengths, form layers."], "on_the_method": {"known_error": "We have no test on bands as narrow as its electrons', whose masses depend strongly on the functional, and whose real carriers often hop as small polarons, while in our tests the holes' masses of nine semiconductors were 13% off HSE06's."}}, "run_times": {"this_property": ["r²SCAN+rVV10 single point with band energies, 5 runs (12 atoms, 36 k-points): from 10 s (bands at 50 k-points) to 40 s (bands at 320 k-points) on 16 vCPUs, summing to 92 s.", "r²SCAN+rVV10 single point with band energies, 2 runs (12 atoms, 36 k-points): 9 s (bands at 9 k-points) and 9 s (bands at 1 k-point) on 4 vCPUs (AMD EPYC).", "BoltzTraP2, band interpolation and Boltzmann transport (12 atoms, 3 bands, 555 irreducible k-points): 14 s on 4 vCPUs (AMD EPYC).", "Together these used 27 vCPU-minutes."]}}